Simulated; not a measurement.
{"material": "amorphous SiO₂/largely crystalline HfO₂ with an oxide layer of 75% Pb and 25% V", "family": "dipole layers between amorphous silica and largely crystalline hafnia", "design": {"dopant": "Pb", "codopant": "V", "share": 25}, "added_cations_1e14_per_cm2": {"Pb": 5.44, "V": 1.81}, "method": "Learned potentials made this structure. NEP89 quenched the two films, and PET-MAD relaxed them, and then, with every mass set to 25 u, melted the middle of the stack at 5000 K, held it at 3200 K for 4.5 ps, cooled it to 1400 K in 9 ps and then to 100 K, and relaxed it. r²SCAN at 500 eV (PAW, Γ point, dipole correction) then relaxed it for up to 12 steps, towards 0.12 eV/Å. Atoms tagged 0 stayed where the potentials put them, and those tagged 2 moved as one body. The undoped stacks' and crystalline oxides' values were calculated beforehand in the DFT code, with the same PAW files. A threshold shift is the vacuum step of a blank, which is the same stack with a layer of HfO₂, less this stack's.", "check_against_measurements": "This method missed its check: for six elements, differences between mean shifts were 0.32 V off, where 0.25 was allowed and predicting no change gives 0.44. That supports a large change's direction, and not its size. The other quantities are unchecked. No measured shift was compared for Pb. No measured shift was compared for V.", "limits": "There is no silicon channel, gate metal or fixed charge, and the layer was put at the interface by hand. The potentials have no explicit long-range electrostatics. PET-MAD's energies favour large dipoles more than r²SCAN's do, so it probably exaggerates differences between layers. The slab's free faces can set its gap. The melt's height is fixed by an assumed volume for each oxide, which the added thickness mostly repeats.", "note": "This is one small glass. Its step scatters from glass to glass by 0.6 to 1.2 V, depending on the layer, so only the mean of many is a prediction. A state's shares are as the DFT code divides it among the atoms, and another division would give other shares.", "zero_of_the_shifts": "The blank only adds HfO₂ to HfO₂, which should shift nothing, yet its vacuum step lies 0.26 ± 0.05 V from that of the stack with no layer, for an unknown cause. So the zero of these shifts is unsure by about that much, and those from the blank were mostly more negative than the measured ones.", "threshold_shift_of_all_cells_V": {"mean": -0.784, "standard_error": 0.07, "cells": 127, "mean_from_the_stack_with_no_layer": -0.523}, "r2SCAN": {"vacuum_step_hafnia_less_silica_eV": -1.375, "slab_gap_eV": 2.254, "highest_filled_state_shares": {"O": 0.74, "Si": 0.03, "Hf": 0.01, "V": 0.0, "Pb": 0.22}, "lowest_empty_state_shares": {"O": 0.28, "Si": 0.0, "Hf": 0.04, "V": 0.67, "Pb": 0.0}, "threshold_shift_V": 0.23, "largest_force_left_eV_per_angstrom": 0.099, "dopants": {"Pb": {"effective_coordination_number": 3.84, "oxygen_bond_angstrom": 2.412, "share_of_its_oxygens_on_Si": 0.48, "share_of_its_oxygens_on_Hf": 0.62}, "V": {"effective_coordination_number": 3.76, "oxygen_bond_angstrom": 1.712, "share_of_its_oxygens_on_Si": 0.12, "share_of_its_oxygens_on_Hf": 0.75}}, "Si_O_Si_bridges": 43, "oxygens_on_one_Si": 10, "O_O_bonds": 0}, "structure_from_the_learned_potentials": {"cell_angstrom": [10.5, 10.5, 30.0], "elements": "O O O O O O O O O Si O O Si Si O Si Si Si O O O O O O O Si O O O O O Si O O O O O O O O O O Si Si Si O Si O O O Si O O O Si Si O O Si Si Si O Si O Si Si O O Si O Si Si O Hf O O Hf Hf Hf O O Hf Hf O O O O Hf O O O O Hf Hf Hf Hf Hf O O O O Hf Hf O O O Hf O Hf O O O Hf Hf O O Hf O O Hf O Hf O O O Hf Hf O O O O O O Hf O O O O O O O O O O V O O Pb O O Pb V O Pb Pb Pb O O O O O O Pb", "tags": "0110111011010100010100100010011100100001110011011111110100010000010011112111221212211112112211111122211222221222112122222212122111112212221211111111111111111111111", "positions_angstrom": [[2.528, 2.356, 7.987], [2.827, 8.144, 11.262], [1.362, 2.119, 10.285], [9.384, 2.866, 5.714], [2.628, 2.919, 12.439], [8.233, 1.39, 12.802], [1.926, 3.115, 14.88], [5.701, 1.542, 8.372], [2.849, 0.34, 11.624], [1.684, 7.814, 10.146], [9.777, 0.232, 5.984], [0.897, 6.539, 10.718], [1.121, 2.605, 8.761], [8.653, 10.351, 12.588], [4.651, 5.591, 5.444], [5.046, 5.304, 8.599], [5.757, 1.38, 6.759], [9.71, 9.248, 9.964], [10.267, 6.33, 7.8], [5.742, 1.375, 13.336], [6.161, 8.542, 8.102], [0.676, 4.146, 8.604], [7.413, 9.304, 12.95], [8.3, 8.687, 6.432], [2.06, 7.514, 8.585], [2.782, 2.344, 6.368], [4.818, 9.3, 12.465], [6.246, 7.569, 5.659], [6.214, 5.723, 7.567], [9.141, 7.78, 10.335], [9.092, 10.272, 11.036], [9.784, 6.433, 11.004], [2.756, 3.814, 5.68], [6.211, 10.37, 6.285], [6.534, 2.015, 10.87], [10.495, 1.789, 7.92], [9.468, 9.701, 8.438], [2.093, 6.323, 6.275], [4.251, 1.66, 6.146], [4.435, 9.41, 9.82], [3.95, 4.686, 14.118], [6.46, 8.141, 10.784], [6.706, 8.83, 6.605], [8.045, 3.649, 6.301], [3.722, 9.516, 11.283], [4.007, 2.21, 10.299], [3.29, 5.213, 6.263], [10.243, 4.52, 15.527], [1.565, 5.293, 13.431], [4.787, 6.681, 9.444], [2.715, 1.918, 11.177], [5.578, 4.044, 9.442], [0.817, 9.183, 10.156], [9.54, 6.269, 12.555], [1.117, 7.121, 7.314], [6.871, 2.239, 12.467], [1.428, 1.684, 5.72], [7.371, 4.934, 5.472], [9.78, 4.975, 8.566], [2.545, 4.02, 13.643], [6.162, 5.963, 5.961], [6.855, 2.518, 6.324], [9.676, 9.382, 6.868], [8.59, 4.231, 7.74], [10.389, 1.69, 6.288], [5.473, 8.167, 9.496], [3.717, 4.89, 7.793], [0.492, 8.458, 6.622], [6.197, 8.365, 12.374], [9.233, 5.225, 10.061], [5.487, 2.444, 9.719], [0.864, 3.525, 16.097], [3.449, 9.127, 24.556], [0.084, 0.875, 18.05], [1.761, 1.798, 18.615], [6.388, 7.056, 17.176], [1.7, 2.726, 24.125], [1.7, 7.975, 24.123], [10.38, 6.159, 14.42], [6.952, 6.686, 24.492], [8.614, 0.14, 18.594], [3.449, 5.311, 23.025], [5.2, 7.974, 24.124], [3.294, 9.703, 17.382], [3.447, 7.295, 16.456], [10.439, 10.251, 20.935], [6.868, 5.291, 20.879], [10.454, 0.062, 23.025], [9.878, 7.934, 20.167], [3.442, 9.725, 20.631], [10.448, 3.877, 24.549], [5.199, 9.442, 22.736], [3.303, 0.665, 18.956], [4.913, 8.443, 17.072], [5.071, 3.616, 20.585], [8.648, 9.594, 20.304], [5.382, 8.939, 20.48], [5.198, 4.524, 18.741], [10.451, 6.687, 24.492], [3.451, 1.437, 24.498], [1.701, 4.19, 22.734], [6.198, 6.211, 18.928], [1.752, 8.336, 17.192], [8.702, 9.445, 22.732], [1.702, 1.464, 22.544], [8.703, 6.716, 22.538], [8.7, 2.724, 24.118], [10.451, 9.129, 24.55], [6.535, 1.181, 18.018], [6.947, 3.875, 24.545], [5.197, 1.462, 22.538], [6.951, 1.435, 24.489], [8.791, 6.254, 20.502], [1.354, 8.657, 20.43], [5.2, 6.713, 22.54], [7.75, 2.856, 17.261], [5.198, 2.725, 24.119], [8.699, 4.194, 22.73], [8.706, 1.466, 22.536], [10.45, 5.31, 23.023], [1.703, 6.712, 22.54], [6.95, 0.059, 23.023], [6.868, 10.289, 20.945], [3.45, 3.878, 24.551], [1.704, 7.388, 18.947], [6.949, 5.311, 23.023], [3.45, 0.06, 23.029], [10.37, 5.251, 20.912], [7.272, 7.854, 20.067], [0.192, 2.042, 16.379], [5.62, 9.932, 18.665], [4.732, 7.537, 19.209], [1.703, 9.439, 22.732], [8.701, 7.977, 24.12], [6.968, 2.56, 19.638], [3.45, 6.686, 24.495], [10.45, 1.436, 24.495], [5.198, 4.192, 22.729], [3.616, 4.896, 20.932], [6.951, 9.127, 24.549], [6.546, 0.927, 16.024], [3.925, 0.991, 15.235], [8.245, 5.242, 18.742], [9.714, 2.717, 19.004], [5.379, 0.46, 14.812], [1.329, 9.877, 18.891], [5.432, 9.211, 15.257], [1.656, 4.038, 19.852], [0.361, 9.906, 16.601], [1.804, 4.169, 17.253], [3.428, 6.963, 13.982], [8.223, 3.437, 18.734], [4.678, 1.76, 17.839], [6.747, 5.282, 14.438], [4.024, 3.79, 16.708], [8.423, 8.883, 15.516], [9.732, 9.927, 13.718], [0.928, 7.486, 15.481], [6.999, 3.76, 12.857], [8.587, 6.824, 14.981], [3.906, 2.111, 20.268], [5.91, 7.032, 13.208], [1.055, 0.463, 14.683]]}, "structure_after_r2SCAN": {"cell_angstrom": [10.5, 10.5, 30.0], "elements": "O O O O O O O O O Si O O Si Si O Si Si Si O O O O O O O Si O O O O O Si O O O O O O O O O O Si Si Si O Si O O O Si O O O Si Si O O Si Si Si O Si O Si Si O O Si O Si Si O Hf O O Hf Hf Hf O O Hf Hf O O O O Hf O O O O Hf Hf Hf Hf Hf O O O O Hf Hf O O O Hf O Hf O O O Hf Hf O O Hf O O Hf O Hf O O O Hf Hf O O O O O O Hf O O O O O O O O O O V O O Pb O O Pb V O Pb Pb Pb O O O O O O Pb", "tags": "0110111011010100010100100010011100100001110011011111110100010000010011112111221212211112112211111122211222221222112122222212122111112212221211111111111111111111111", "positions_angstrom": [[2.528, 2.356, 7.987], [2.792, 8.126, 11.232], [1.33, 2.083, 10.267], [9.384, 2.866, 5.714], [2.579, 2.894, 12.37], [8.179, 1.331, 12.823], [1.752, 3.011, 14.751], [5.701, 1.542, 8.372], [2.792, 0.312, 11.581], [1.633, 7.797, 10.137], [9.777, 0.232, 5.984], [0.84, 6.531, 10.713], [1.121, 2.605, 8.761], [8.546, 10.285, 12.577], [4.651, 5.591, 5.444], [5.046, 5.304, 8.599], [5.757, 1.38, 6.759], [9.649, 9.219, 9.955], [10.267, 6.33, 7.8], [5.667, 1.37, 13.272], [6.161, 8.542, 8.102], [0.676, 4.146, 8.604], [7.295, 9.261, 12.976], [8.3, 8.687, 6.432], [2.06, 7.514, 8.585], [2.782, 2.344, 6.368], [4.752, 9.313, 12.431], [6.246, 7.569, 5.659], [6.214, 5.723, 7.567], [9.081, 7.74, 10.252], [8.968, 10.209, 11.02], [9.72, 6.423, 10.972], [2.756, 3.814, 5.68], [6.211, 10.37, 6.285], [6.538, 2.018, 10.86], [10.495, 1.789, 7.92], [9.468, 9.701, 8.438], [2.093, 6.323, 6.275], [4.251, 1.66, 6.146], [4.399, 9.4, 9.786], [3.768, 4.673, 14.036], [6.414, 8.138, 10.785], [6.706, 8.83, 6.605], [8.045, 3.649, 6.301], [3.673, 9.505, 11.236], [4.0, 2.17, 10.283], [3.29, 5.213, 6.263], [10.098, 4.408, 15.505], [1.365, 5.206, 13.356], [4.77, 6.679, 9.438], [2.693, 1.885, 11.134], [5.557, 4.041, 9.449], [0.752, 9.157, 10.191], [9.406, 6.305, 12.511], [1.117, 7.121, 7.314], [6.844, 2.213, 12.464], [1.428, 1.684, 5.72], [7.371, 4.934, 5.472], [9.78, 4.975, 8.566], [2.382, 3.968, 13.564], [6.162, 5.963, 5.961], [6.855, 2.518, 6.324], [9.676, 9.382, 6.868], [8.59, 4.231, 7.74], [10.389, 1.69, 6.288], [5.45, 8.164, 9.482], [3.717, 4.89, 7.793], [0.492, 8.458, 6.622], [6.092, 8.326, 12.366], [9.212, 5.187, 10.054], [5.483, 2.438, 9.717], [0.719, 3.379, 15.998], [3.164, 9.025, 24.366], [-0.187, 0.737, 17.935], [1.454, 1.649, 18.569], [6.117, 6.965, 17.017], [1.415, 2.624, 23.935], [1.416, 7.873, 23.933], [10.19, 6.033, 14.365], [6.667, 6.584, 24.302], [8.331, 0.013, 18.44], [3.164, 5.209, 22.835], [4.915, 7.872, 23.934], [3.029, 9.623, 17.241], [3.2, 7.219, 16.327], [10.147, 10.155, 20.74], [6.588, 5.162, 20.695], [10.168, -0.04, 22.834], [9.606, 7.82, 19.993], [3.176, 9.636, 20.486], [10.163, 3.775, 24.359], [4.914, 9.34, 22.546], [3.033, 0.56, 18.838], [4.667, 8.379, 16.923], [4.815, 3.528, 20.418], [8.363, 9.465, 20.155], [5.108, 8.814, 20.321], [4.942, 4.409, 18.56], [10.166, 6.585, 24.302], [3.166, 1.335, 24.308], [1.416, 4.089, 22.544], [5.911, 6.112, 18.757], [1.517, 8.217, 17.099], [8.417, 9.344, 22.542], [1.417, 1.362, 22.354], [8.418, 6.614, 22.347], [8.415, 2.622, 23.928], [10.166, 9.027, 24.359], [6.31, 1.038, 17.92], [6.662, 3.773, 24.355], [4.912, 1.36, 22.348], [6.666, 1.334, 24.298], [8.523, 6.146, 20.305], [1.07, 8.522, 20.287], [4.915, 6.612, 22.35], [7.438, 2.761, 17.095], [4.913, 2.623, 23.929], [8.414, 4.092, 22.54], [8.421, 1.364, 22.346], [10.164, 5.208, 22.833], [1.418, 6.611, 22.35], [6.665, -0.043, 22.833], [6.585, 10.192, 20.76], [3.165, 3.776, 24.361], [1.465, 7.239, 18.844], [6.664, 5.209, 22.833], [3.165, -0.042, 22.839], [10.078, 5.135, 20.732], [6.99, 7.736, 19.906], [0.036, 1.901, 16.262], [5.373, 9.78, 18.507], [4.446, 7.416, 19.067], [1.418, 9.337, 22.542], [8.416, 7.875, 23.93], [6.713, 2.455, 19.488], [3.165, 6.584, 24.305], [10.165, 1.334, 24.305], [4.913, 4.09, 22.539], [3.354, 4.803, 20.75], [6.666, 9.025, 24.358], [6.369, 0.769, 15.926], [3.794, 0.981, 15.11], [7.977, 5.154, 18.55], [9.426, 2.613, 18.809], [5.221, 0.378, 14.682], [1.062, 9.712, 18.739], [5.16, 9.128, 15.12], [1.414, 3.947, 19.663], [0.098, 9.778, 16.486], [1.708, 3.961, 17.144], [3.26, 6.911, 13.882], [7.942, 3.348, 18.556], [4.448, 1.597, 17.717], [6.546, 5.22, 14.435], [3.904, 3.583, 16.524], [8.282, 8.74, 15.456], [9.637, 9.794, 13.662], [0.676, 7.391, 15.392], [7.003, 3.722, 12.885], [8.381, 6.651, 14.945], [3.638, 2.036, 20.1], [5.747, 6.991, 13.165], [0.929, 0.316, 14.615]]}, "run_times": ["melt and quench of 2 cells with the learned potential PET-MAD, 64 runs (163 atoms): 3,244 to 5,828 s each on 4 vCPUs (AMD EPYC, Intel Xeon).", "r²SCAN relaxation, 127 runs (163 atoms): 108 to 819 s each on 16 vCPUs (AMD EPYC, Intel Xeon).", "HSE06 single point, 4 runs (163 atoms): 756 to 891 s each on 16 vCPUs (AMD EPYC)."]}